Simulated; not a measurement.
{"formula": "Bi2O3", "space_group": "P2_1/c", "property": "point defect", "of": {"defect": "interstitial Bi"}, "method": {"name": "HSE06 supercell at one k-point, with the atoms held where r²SCAN left them after a search in PBEsol, and corrected for its size", "program": "VASP 6.6.1, with our DFT code for the band gap and the permittivities, and pydefect 0.10.1 for the correction", "known_error": "This sort of defect wasn't checked systematically, but donors' levels deeper than 0.1 eV were 0.3 eV from measured ones on average, and anion vacancies' 0.5 eV."}, "notes": ["Charges from +3 to −1 were calculated, in a supercell of 60 atoms whose images lie 10.1 Å apart. There, at one mean-value k-point, away from Γ, VASP relaxed 22 defect structures with PBEsol, and then, with r²SCAN, the best at each charge that the defect held. A relaxation stops, often at its first step in the second functional, once it is predicted to gain under 4 meV more in the first or 8 meV in the second, and that gain is counted. One that runs out of steps may have up to 50 meV left. The size correction (after Kumagai and Oba) uses a static permittivity of 22 to 42 by axis.", "Each charge's spin was chosen in PBEsol, at a k-point that splits degenerate levels, so a higher one may be the true one. Only its likeliest places were calculated, so a lower one may have been missed. Only the nearest neighbours are listed, so longer bonds may be left out.", "The remaining notes are on the crystal's structure and ground state.", "With spin–orbit coupling a gap in r²SCAN is usually too narrow, so it needn't be nearer the real one than the gap without."], "caution": "Some of these results are doubtful; see the notes after them.", "structure": {"cell": {"a": 5.869, "b": 8.224, "c": 7.514, "beta": 112.92}, "sites": [["Bi", "4e", 0.0239, 0.1822, 0.3624], ["Bi", "4e", 0.4588, 0.5418, 0.723], ["O", "4e", 0.2321, 0.5287, 0.991], ["O", "4e", 0.265, 0.5478, 0.373], ["O", "4e", 0.2771, 0.1964, 0.2086]], "relaxed_in": "r²SCAN", "starting_structure": "a measured one from the Crystallography Open Database"}, "values": {"host_band_gap_eV": 3.37, "stable_charges": null, "transition_levels": [{"charges": "+3/+2", "above_valence_band_eV": 1.97, "below_conduction_band_eV": 1.4}, {"charges": "+2/+1", "above_valence_band_eV": 2.01, "below_conduction_band_eV": 1.36}, {"charges": "+1/-1", "above_valence_band_eV": 2.31, "below_conduction_band_eV": 1.06}]}, "ground_state": {"method": "r²SCAN", "program": "our DFT code", "energy_above_hull_meV_per_atom": 0, "magnetic_order": "none"}, "notes_on_the_results": {"notes": ["VASP then ran HSE06 on five of the defect's structures and on the perfect cell, with the atoms held. Those are the states that were stable in r²SCAN or might become so, and the hybrid hasn't tested any other charge. The valence-band top is the perfect cell's highest level, moved by r²SCAN's step from its k-point to the true top, and the gap of 3.4 eV is HSE06's by our DFT code. These values leave out spin–orbit coupling, which narrows the ground state's gap by 0.28 eV.", "The study in r²SCAN has these doubts. A separate search, for the crystal's doping limits, found this defect lower, with a formation energy at the valence-band top of −2.34 eV at a charge of +5 and −1.76 eV at +4. So which charges are stable isn't settled, nor is any level or energy that this undercuts. The hybrid ran only on its structures, so a level beside a charge of +5 and +4 isn't settled here either.", "As the Fermi level rises through the gap, the defect's charge seems to go from +3 to +2, then +1, then −1. (+3/+2) lies 1.97 eV above the valence-band top and 1.40 eV below the conduction-band bottom. (+2/+1) lies 2.01 eV above the valence-band top and 1.36 eV below the conduction-band bottom. (+1/−1) lies 2.31 eV above the valence-band top and 1.06 eV below the conduction-band bottom. It takes more than one electron at once (negative U), and there the charge 0 lies 0.17 eV higher.", "Counting from the valence-band top, the study from r²SCAN's energies, in the same gap, has (+3/+2) at 1.92 eV; (+2/+1) at 1.97 eV; (+1/−1) at 2.32 eV.", "At a charge of +3, it has 5 O at 2.25 to 2.55 Å. At a charge of +2, with one unpaired electron and 44% of the atoms' spin on one Bi, it has 4 O at 2.31 to 2.39 Å. At a charge of +1, it has 4 O at 2.34 to 2.40 Å. At a charge of −1, it has 2 O at 2.30 to 2.36 Å, and one Bi atom has moved 1.2 Å away from it.", "The charge +2 is stable by only 0.02 eV, which is within this method's error, so it may not be stable at all. In such a compound of Bi, HSE06's gap may be too wide as well as too narrow, and the levels' depths err with it.", "The remaining notes are on the crystal's structure and ground state.", "Without spin–orbit coupling, a wide gap in r²SCAN of an oxide of Bi is typically within about 10% of the measured edge of absorption."]}, "run_times": {"this_property": ["Our DFT code, r²SCAN single point (20 atoms, 36 k-points): 8 s on 4 vCPUs (Intel Xeon).", "Our DFT code, HSE06 single point with band energies (20 atoms, 36 k-points, bands at 4 k-points): 87 s on 16 vCPUs (AMD EPYC).", "Our DFT code, r²SCAN single point with band energies (20 atoms, 60 k-points, bands at 4 k-points): 14 s on 4 vCPUs (Intel Xeon).", "Our DFT code, r²SCAN DFPT Γ-point phonons, permittivity and Born charges with their ground state (20 atoms, 48 k-points, 48-point k-mesh for the density and further k-points of its own for the field's response): 55 s on 16 vCPUs (AMD EPYC).", "pydefect, finite-size charge corrections, 28 runs: 2 to 3 s each on 4 vCPUs, summing to 76 s.", "Its runs, timed or not, include those on the perfect crystal, and the semilocal search for the defect's structures."]}}